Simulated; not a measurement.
{"formula": "Hf2ZrNbO", "space_group": "P4/mmm", "property": "Bader charges", "method": {"name": "r²SCAN, with Bader's analysis of the density", "program": "our DFT code", "known_error": "In our tests on over 100 crystals, our DFT code's and VASP's mean charges of an element differed by 0.01 e in the median, and by about 0.3 e at most, in perchlorates, where our DFT code's match a calculation with all the electrons."}, "notes": ["A Bader charge is not an oxidation state: in a salt it's usually smaller, and in an alloy it also counts how the atoms share the space.", "Our own script averages the atoms' charges, and gives any maximum of the density on a bond between two like atoms of a non-metal or metalloid to those atoms.", "Electrons between the atoms, as in an electride, count as an atom's unless the density has a maximum there.", "The values leave out spin–orbit coupling."], "structure": {"cell": {"a": 4.424, "c": 4.523}, "sites": [["Hf", "2e", 0, 0.5, 0.5], ["Zr", "1a", 0, 0, 0], ["Nb", "1c", 0.5, 0.5, 0], ["O", "1b", 0, 0, 0.5]], "relaxed_in": "r²SCAN", "starting_structure": "a calculated one from the Alexandria database"}, "values": {"mean_charges_e": {"Hf": 0.8, "Zr": 0.98, "Nb": -1.02, "O": -1.56}, "mean_basin_volumes_Å3": {"Hf": 17.9, "Zr": 16.6, "Nb": 26.2, "O": 9.8}}, "ground_state": {"method": "r²SCAN", "program": "our DFT code", "energy_above_hull_meV_per_atom": 92, "magnetic_order": "none"}, "run_times": {"this_property": ["Our DFT code, r²SCAN single point with Bader charges (5 atoms, 972 k-points): 21 s on 4 vCPUs (AMD EPYC)."]}}